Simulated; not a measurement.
{"formula": "Sc2CrIr5B2", "space_group": "P4/mbm", "property": "phonon spectrum", "method": {"name": "harmonic phonons by finite displacements in r²SCAN", "program": "The DFT code for the forces and phonopy 4.13 for the interpolation, with our own scripts for the force constants and sums", "known_error": "In our tests on crystals that r²SCAN makes magnetic metals, the highest optical frequency at Γ, without any longitudinal shift, was typically 4% from the measured one and at worst 19% (12 crystals), but it gave a stable ferromagnet (hcp Co) a large imaginary mode in two programs."}, "notes": ["The force constants are from frozen waves at 6 distinct wavevectors, on a superlattice that is at least 12 Å across.", "The k-mesh stands for a supercell 36 Å across, and not the 48 or more that we aim at in a metal, to keep within our limits on one calculation's memory and time.", "In its magnetic state the force constants repeat in a cell 2 times the primitive one, in which modes are counted.", "The electrons are smeared by 0.15 eV, which weakens any anomaly that comes from the Fermi surface.", "The modes are counted in a larger cell than the crystal's primitive one, and each wave holds several of the crystal's own. So Γ, the zone's boundary and a wave that doubles the cell are here the larger cell's, and no frequency counts as the crystal's value at one of those.", "The sums over the modes are given whether or not the crystal survives to each temperature, and leave out anharmonicity, thermal expansion, the electrons' part and the spins' part.", "The k-points can move a metal's low modes far: in our tests a denser mesh raised one by half in one metal, and made a large imaginary one real in another.", "An instability that the Fermi surface causes between the calculated wavevectors could be missed, as could a weak one to a uniform strain.", "The Debye temperature is that of a Debye spectrum with the same mean frequency, and can lie far from the usual one, which rests on the sound waves.", "Wavevectors q are in the reciprocal axes of the conventional cell.", "The values leave out spin–orbit coupling.", "The remaining notes are on the crystal's structure and ground state.", "r²SCAN can give a metal moments that are too large, or that the real one lacks, and can choose the wrong order."], "caution": "Some of these results are doubtful; see the notes after them.", "structure": {"cell": {"a": 9.386, "c": 3.042}, "sites": [["Sc", "4g", 0.1767, 0.6767, 0], ["Cr", "2a", 0, 0, 0], ["Ir", "2c", 0, 0.5, 0.5], ["Ir", "8j", 0.0705, 0.218, 0.5], ["B", "4g", 0.377, 0.877, 0]], "relaxed_in": "r²SCAN", "starting_structure": "a calculated one from the Materials Cloud three-dimensional crystals database, as copied in the data set Massive Atomic Diversity"}, "values": {"has_imaginary_modes": false, "highest_frequency_cm-1": 701, "dispersion_in_the_larger_cell_cm-1": {"(ζ, 0, 0)": {"ζ = 0": [0, 0, 0, 64, 83, 83, 88, 92, 92, 94, 96, 96, 100, 100, 100, 101, 102, 104, 104, "…", 580, 623, 625, 679, 701], "ζ = 1/4*": [26, 27, 43, 66, 74, 80, 84, 92, 94, 94, 95, 96, 100, 101, 101, "…", 581, 624, 626, 680, 696], "ζ = 1/2": [48, 48, 52, 52, 81, 81, 85, 85, 90, 91, 97, 97, 100, 101, 102, 102, "…", 582, 624, 626, 686, 687]}, "(ζ, ζ, 0)": {"ζ = 0": [0, 0, 0, 64, 83, 83, 88, 92, 92, 94, 96, 96, 100, 100, 100, 101, 102, 104, 104, "…", 580, 623, 625, 679, 701], "ζ = 1/4*": [34, 38, 60, 68, 74, 77, 83, 83, 90, 94, 96, 96, 100, 101, 102, "…", 582, 624, 626, 681, 692], "ζ = 1/2": [61, 62, 65, 65, 67, 68, 77, 77, 90, 90, 99, 99, 99, 102, 102, 102, 106, 106, "…", 584, 625, 627, 684, 686]}, "(0, 0, ζ)": {"ζ = 0": [0, 0, 0, 64, 83, 83, 88, 92, 92, 94, 96, 96, 100, 100, 100, 101, 102, 104, 104, "…", 580, 623, 625, 679, 701], "ζ = 1/8*": [42, 42, 61, 72, 80, 87, 88, 88, 91, 94, 94, 94, 95, 99, 101, 101, "…", 594, 623, 625, 665, 687], "ζ = 1/4": [74, 74, 75, 75, 75, 82, 83, 87, 88, 92, 95, 95, 97, 97, 98, 103, "…", 618, 624, 626, 641, 644]}}, "density_of_states": {"bin_width_cm-1": 40, "percent_of_modes": [0, 4, 22, 12, 14, 10, 14, 2, 1, 0, 1, 9, 2, 2, 2, 3, 1, 1]}, "mean_frequency_cm-1": 241, "mean_frequency_by_element_cm-1": {"Sc": 232, "Cr": 243, "Ir": 136, "B": 509}, "debye_temperature_of_the_mean_frequency_K": 462, "widest_gap_cm-1": 84, "branch_groups": [{"branches": 96, "range_cm-1": [0, 351], "kinetic_energy_percent": {"Ir": 62, "Sc": 25, "Cr": 12}}, {"branches": 24, "range_cm-1": [435, 701], "kinetic_energy_percent": {"B": 97}}], "zero_point_energy_meV_per_atom": 44.8, "vibrational_free_energy_meV_per_atom": {"50 K": 44, "100 K": 42, "200 K": 27, "298 K": 3, "600 K": -112, "1000 K": -322}, "vibrational_entropy_J_per_K_mol_atoms": {"50 K": 2.3, "100 K": 8.4, "200 K": 19.6, "298 K": 27.8, "600 K": 43.9, "1000 K": 56.3}, "isochoric_heat_capacity_J_per_K_mol_atoms": {"50 K": 5.3, "100 K": 12.6, "200 K": 19.2, "298 K": 21.8, "600 K": 24.0, "1000 K": 24.6}, "isochoric_specific_heat_at_298_K_J_per_g_K": 0.193, "mean_on_site_force_constant_N_per_m": {"Sc": 154, "Cr": 189, "Ir": 244, "B": 171}, "rms_displacement_along_one_axis_at_298_K_Å": {"Sc": 0.068, "Cr": 0.06, "Ir": 0.057, "B": 0.072}, "rms_displacement_along_one_axis_at_0_K_Å": {"Sc": 0.042, "Cr": 0.038, "Ir": 0.027, "B": 0.058}, "rms_displacement_by_axis_at_298_K_Å": {"Sc": {"c": 0.059, "perpendicular to c": 0.072}, "Cr": {"c": 0.064, "perpendicular to c": 0.058}, "Ir": {"c": 0.061, "perpendicular to c": 0.054}, "B": {"c": 0.064, "perpendicular to c": 0.075}}}, "ground_state": {"method": "r²SCAN", "program": "dft", "energy_above_hull_meV_per_atom": 0, "magnetic_order": "antiferromagnetic"}, "notes_on_the_results": {"notes": ["At Γ the optical modes are at 64, 83, 83, 88, 92, 92, 94, 96, 96, 100, 100, 100, 101, 102, 104, 104, 109, 111, 113, 113, 113, 114, 114, 116, 116, 116, 119, 120, 120, 121, 126, 133, 137, 139, 139, 141, 148, 149, 150, 150, 152, 152, 156, 161, 162, 162, 163, 163, 170, 174, 175, 175, 177, 183, 183, 192, 194, 198, 198, 199, 201, 201, 201, 202, 209, 209, 214, 215, 216, 216, 219, 225, 234, 234, 245, 246, 247, 247, 255, 256, 260, 260, 261, 261, 264, 269, 278, 278, 288, 325, 326, 326, 351, 435, 436, 441, 441, 449, 450, 455, 460, 474, 478, 479, 481, 482, 483, 538, 542, 545, 548, 578, 581, 623, 625, 679 and 701 cm⁻¹.", "On the zone's boundary, where a wave doubles the cell, the lowest mode at each point is 48 cm⁻¹ at q = (1/2, 0, 0), 61 cm⁻¹ at q = (1/2, 1/2, 0), 67 cm⁻¹ at q = (1/2, 0, 1/4), 69 cm⁻¹ at q = (1/2, 1/2, 1/4) and 74 cm⁻¹ at q = (0, 0, 1/4). The softest has 87% of its kinetic energy on Ir, and moves the atoms mostly perpendicular to c.", "It's calculated as a metal, without LO–TO splitting, so if the real crystal has a gap, the top of each band of modes may be too low.", "The forces are those of its calculated antiferromagnetic order at 0 K.", "The dispersion's lines are in the reciprocal axes of the conventional cell, and run from Γ up to the wave that doubles the cell in which modes are counted, so each point also has the modes that are folded onto it. A point with * is interpolated, which is least sure for the lowest branches, and can make a real mode imaginary. The moments make some equivalent directions unlike. Each line is only one of those, and its indices don't say which. Only the lowest and the highest modes are listed, and … stands for the rest.", "The remaining notes are on the crystal's structure and ground state.", "A non-collinear magnetic order, of which none was calculated, is likely to be lower.", "In its magnetic order, a distortion shifts atoms by up to 0.02 Å, which is averaged out in the structure that is given."]}, "run_times": {"this_property": ["r²SCAN single point, 158 runs (spin-polarised): from 3.6 min (80 atoms, 32 k-points) to 29 min (160 atoms, 16 k-points) on 16 vCPUs, summing to 41 h.", "r²SCAN single point, 2 runs (160 atoms, 16 k-points, spin-polarised): 11 to 13 min each on 32 vCPUs (Intel Xeon).", "phonopy, phonon spectrum and thermal properties from given force constants (40 atoms): 3 s on 4 vCPUs (Intel Xeon).", "phonopy, phonon density of states from given force constants (40 atoms): 2 s on 4 vCPUs (Intel Xeon).", "phonopy, phonon dispersion from given force constants (40 atoms): 1 s on 4 vCPUs (Intel Xeon).", "Together these used 665 vCPU-hours."]}}